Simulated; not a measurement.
{"formula": "Th7Pt3", "space_group": "P6_3mc", "property": "relaxed structure and formation energy", "method": {"name": "r²SCAN", "program": "our DFT code", "known_error": "On alloys and other crystals with few anions or none in our tests, it missed measured formation enthalpies by 0.05 eV per atom and volumes by 1.5% on average. Its competing phases and elements may have used any of our builds. Put on one zero, their energies agreed within 0.13 meV per atom in nine of ten, but about one magnetic run in fifty ended in another state."}, "notes": ["A learned potential took the relaxation's first steps, and DFT finished it. No distortion of lower symmetry was looked for, except any that an order of spins or orbitals brings, so the crystal may be unstable against one.", "The values with spin–orbit coupling rest on a further run, with no atom moved. All the others leave it out. In our tests on ThN and ThTe, the coupling raised the formation energy by 0.01 eV per atom in our DFT code, but by 0.06 and 0.03 in VASP.", "The hull is built from a list of measured and predicted phases of these elements, in the same method. Most of those were relaxed by a learned potential and then loosely by DFT, which in a few left the potential's cell as it was.", "In our tests the cohesive energies of 22 transition metals missed by 0.4 eV per atom on average, and a compound carries its elements' errors in proportion.", "In our tests the cohesive energies of Th to Cm missed by up to 1 eV per atom.", "The states at the Fermi level are averaged over about 0.1 eV.", "A label such as Th1 counts that element's sites, in the structure's order.", "The formation energy is relative to fcc Th and fcc Pt.", "Our list of phases has no other structure of this formula, so none was compared.", "Thorium has no stable isotope, so this crystal is radioactive."], "structure": {"cell": {"a": 10.12, "c": 6.383}, "sites": [["Th", "2b", "1/3", "2/3", 0], ["Th", "6c", 0.1288, 0.8712, 0.1516], ["Th", "6c", 0.4575, 0.5425, 0.4404], ["Pt", "6c", 0.1883, 0.8117, 0.7161]], "relaxed_in": "r²SCAN", "before_relaxation": {"source": "a calculated one from the Materials Project", "space_group": "P6_3mc", "cell": {"a": 10.119, "c": 6.386}, "sites": [["Th", "2b", "1/3", "2/3", 0], ["Th", "6c", 0.1288, 0.8712, 0.1529], ["Th", "6c", 0.4574, 0.5426, 0.4415], ["Pt", "6c", 0.1884, 0.8116, 0.7183]]}}, "values": {"formation_energy_eV_per_atom": -0.797, "energy_above_hull_meV_per_atom": 0, "cohesive_energy_eV_per_atom": 6.66, "band_gap_eV": 0.0, "states_at_fermi_level_per_eV_per_atom": 1.13, "unenhanced_sommerfeld_coefficient_mJ_per_K2_per_mol_of_atoms": 2.65, "density_g_per_cm3": 12.96, "volume_Å3_per_atom": 28.31, "magnetic_order": "none", "formation_energy_with_spin_orbit_eV_per_atom": -0.806, "band_gap_with_spin_orbit_eV": 0.0, "states_at_fermi_level_with_spin_orbit_per_eV_per_atom": 1.05, "dimensions_of_bonding": 3, "is_polar": true, "nearest_neighbours_Å": {"Th–Pt": 2.95}, "neighbours": {"Th1": "3 Pt at 3.12 Å and 9 Th (3 at 3.55, 3 at 3.69 and 3 at 3.71 Å)", "Th2": "4 Pt (2 at 2.95, 1 at 2.97 and 1 at 3.75 Å) and 11 Th at 3.63 to 3.91 Å", "Th3": "4 Pt (2 at 2.96 and 2 at 3.56 Å, the nearest two 96° apart) and 10 Th at 3.52 to 3.87 Å", "Pt": "9 Th (6 at 2.95 to 3.12 and 3 at 3.56 to 3.75 Å)"}, "lowest_mixture_of_other_formulas": [{"formula": "ThPt", "space_group": "Cmcm", "share_of_atoms": 0.6, "formation_energy_eV_per_atom": -1.308, "structure_is_from": "the Materials Project"}, {"formula": "Th", "share_of_atoms": 0.4}], "energy_above_that_mixture_meV_per_atom": -12}, "measured": ["Measured: band gap 0 eV (D10_2, a metal, no gap)."], "notes_on_the_results": {"notes": ["No lower state came from starting with parallel or opposed spins."]}, "run_times": {"relaxation_and_ground_state": ["Our DFT code, r²SCAN single point, 2 runs (20 atoms): 45 s (96 k-points, light settings) and 1.8 min (36 k-points, spin-polarised) on 4 vCPUs (AMD EPYC).", "Our DFT code, r²SCAN single point, 11 runs (20 atoms): from 26 s to 75 s (both of those: 96 k-points, spin-polarised, light settings) on 16 vCPUs (AMD EPYC), summing to 6.7 min.", "Our DFT code, r²SCAN relaxation (20 atoms, 96 k-points, 6 steps): 48 s on 16 vCPUs (AMD EPYC).", "Our DFT code, r²SCAN single point with band energies (20 atoms, 96 k-points, bands at 72 k-points): 50 s on 16 vCPUs (AMD EPYC).", "Our DFT code, r²SCAN single point with density of states (20 atoms, 45 k-points, 360-point k-mesh for the density of states): 27 s on 16 vCPUs (AMD EPYC).", "Our DFT code, r²SCAN+SOC single point with density of states (20 atoms, 45 k-points, 360-point k-mesh for the density of states): 2.3 min on 16 vCPUs (AMD EPYC).", "Together these used 3.1 vCPU-hours."]}}